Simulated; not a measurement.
{"formula": "KBH4", "space_group": "P4_2/nmc", "property": "relaxed structure and ground state", "method": {"name": "optB88-vdW", "program": "VASP 6.6.1", "in_general": "The crystal is relaxed with density functional theory in VASP, a plane-wave PAW code, using optB88-vdW, a nonlocal van der Waals functional, with spin. DFT starts from a learned potential's guess (PET-MAD or PET-OMat) where that lies near the starting structure, and from the starting structure too where the guess goes far. A few collinear magnetic orders are tried wherever a moment survives, and the relaxation keeps the starting symmetry unless such an order lowers it. All this is at 0 K, for perfectly ordered crystals, without zero-point energy, spin–orbit coupling or a Hubbard U. VASP gives the energies, forces and stresses, and our own optimiser moves the atoms and the cell, with the stress corrected for the finite cutoff.", "caveats": ["At room temperature it is cubic, with its BH₄ ions oriented at random. This is the ordered tetragonal form that it takes when cold."]}, "structure": {"origin_choice": 2, "cell": {"a": 4.646, "c": 6.508}, "sites": [["K", "2a", 0.75, 0.25, 0.75], ["B", "2b", 0.75, 0.25, 0.25], ["H", "8g", 0.25, 0.534, 0.6411]], "relaxed_in": "optB88-vdW", "starting_structure": "a measured one, of the deuterated compound, from the Crystallography Open Database", "before_relaxation": {"space_group": "P4_2/nmc", "origin_choice": 2, "cell": {"a": 4.684, "c": 6.571}, "sites": [["K", "2a", 0.75, 0.25, 0.75], ["B", "2b", 0.75, 0.25, 0.25], ["H", "8g", 0.25, 0.54, 0.644]]}}, "values": {"volume_Å3_per_atom": 11.71, "density_g_per_cm3": 1.28, "formation_energy_eV_per_atom": -0.464, "band_gap_eV": 6.06, "least_direct_gap_eV": 6.09, "magnetic_order": "none"}, "measured": ["Measured at an unlisted temperature: a = 4.684 Å and c = 6.571 Å (Renaudin et al., Journal of Alloys and Compounds 375, 98, 2004; COD 1533050). That crystal had deuterium in place of hydrogen. The relaxed volume is 2.6% smaller. In the measured cell, the relaxed fractional coordinates put every atom within 0.04 Å of its measured place."], "notes_on_the_results": {"notes": ["Relaxed KBH₄: space group P4_2/nmc, 12 atoms in the primitive cell, 11.71 Å³ per atom, 1.28 g/cm³", "Neighbours: K has 12 H (4 at 2.74 and 8 at 2.76 Å). B has 4 H at 1.23 Å. H has 1 B at 1.23 Å and 3 K (1 at 2.74 and 2 at 2.76 Å).", "Formation energy: −0.464 eV per atom, from bcc K (space group Im-3m), α-rhombohedral B (space group R-3m) and H₂ molecules.", "Magnetism: no moments survive from a start with parallel spins.", "Band gap (optB88-vdW): 6.06 eV, indirect, from Γ to M. The least direct gap is 6.09 eV, at a point near k = (0, 0, 0.17). Here k is in the reciprocal axes of the conventional cell."]}, "run_times": {"this_calculation": ["VASP, optB88-vdW single point, 2 runs (12 atoms): 22 s (150 k-points) and 49 s (36 k-points, spin-polarised, light settings) on 16 vCPUs (AMD EPYC).", "The learned potential PET-OMat, finite-difference Hessian to precondition DFT's relaxation (12 atoms): 6 s on 4 vCPUs (AMD EPYC).", "VASP, optB88-vdW relaxation (12 atoms, 36 k-points, 4 steps): 1.8 min on 16 vCPUs (AMD EPYC).", "VASP, optB88-vdW single point with band energies (12 atoms, 64 k-points, bands at 94 k-points): 55 s on 16 vCPUs (AMD EPYC).", "Together these used 63 vCPU-minutes."]}}